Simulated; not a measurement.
{"formula": "Mg3Ag2Ga9", "space_group": "Immm", "property": "plasma frequency and Fermi velocity", "method": {"name": "r²SCAN", "program": "The DFT code and BoltzTraP2 26.3.1", "known_error": "In our tests on 28 metals, its plasma frequencies missed the measured ones by 13% in the median and were mostly too high, most of all in the magnets Fe and FeSn, at 1.7 and 2.6 times the measured."}, "notes": ["BoltzTraP2 interpolated the bands from 2576 irreducible k-points. The sums over the Fermi surface are at 300 K, without spin–orbit coupling. The plasma frequency is Drude's, unscreened. All electrons are taken to have one mean free path λ, which isn't calculated. Correlations that make electrons heavier are left out."], "structure": {"cell": {"a": 4.223, "b": 9.785, "c": 12.225}, "sites": [["Mg", "2a", 0, 0, 0], ["Mg", "4i", 0, 0, 0.2959], ["Ag", "4h", 0, 0.1725, 0.5], ["Ga", "2d", 0.5, 0, 0.5], ["Ga", "8l", 0, 0.2847, 0.1465], ["Ga", "8l", 0, 0.3729, 0.3485]], "relaxed_in": "r²SCAN", "starting_structure": "a calculated one from the Alexandria database"}, "values": {"plasma_frequency_eV": 5.03, "rms_fermi_velocity_1e5_m_per_s": 7.77, "resistivity_times_mean_free_path_1e-16_ohm_m2": 16.4, "lowest_plasma_frequency_eV": 4.46, "highest_plasma_frequency_eV": 5.9, "resistivity_times_mean_free_path_along_best_axis_1e-16_ohm_m2": 12.5, "resistivity_times_mean_free_path_along_worst_axis_1e-16_ohm_m2": 20.1}, "ground_state": {"method": "r²SCAN", "program": "dft", "energy_above_hull_meV_per_atom": 46, "magnetic_order": "none"}, "notes_on_the_results": {"notes": ["The plasma frequency is 5.90 eV along a, 4.62 along c and 4.46 along b, with a root mean square of 5.03. On their own k-mesh, these sums have 0.29 states per eV and atom at the Fermi level.", "The resistivity times λ is 12.5 × 10⁻¹⁶ Ω m² along a, 18.9 along b and 20.1 along c, with a harmonic mean of 16.4."]}, "run_times": {"this_property": ["r²SCAN single point with band energies, 10 runs (14 atoms, 192 k-points): from 12 s (bands at 60 k-points) to 58 s (bands at 1,288 k-points) on 16 vCPUs (AMD EPYC), summing to 4.9 min.", "BoltzTraP2, band interpolation and Boltzmann transport, 5 runs (14 atoms, 8 bands): from 6 s (60 irreducible k-points) to 53 s (2,576 irreducible k-points) on 4 vCPUs (AMD EPYC), summing to 1.7 min.", "Together these used 86 vCPU-minutes."]}}